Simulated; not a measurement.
{"formula": "K4TlY3O8", "space_group": "R-3m", "property": "relaxed structure and formation energy", "method": {"name": "r²SCAN", "program": "dft", "known_error": "On oxides and halides in our tests, it missed measured formation enthalpies by 0.07 eV per atom and volumes by 1% on average. Its competing phases and elements may have used any of our builds. Put on one zero, their energies agreed within 0.13 meV per atom in nine of ten, but about one magnetic run in fifty ended in another state."}, "notes": ["A learned potential took the relaxation's first steps, and DFT finished it. No distortion of lower symmetry was looked for, except any that an order of spins or orbitals brings, so the crystal may be unstable against one.", "The values with spin–orbit coupling rest on a further run, with no atom moved. All the others leave it out.", "The hull is built from a list of measured and predicted phases of these elements, in the same method. Most of those were relaxed by a learned potential and then loosely by DFT, which in a few left the potential's cell as it was.", "In our tests the cohesive energies of 22 transition metals missed by 0.4 eV per atom on average, and a compound carries its elements' errors in proportion.", "Without spin–orbit coupling, which lowers free atoms of Tl, Pb, Bi and Po, the cohesive energy is too high.", "A label such as K1 counts that element's sites, in the structure's order.", "The formation energy is relative to bcc K, hcp Tl, hcp Y (ferromagnetic in r²SCAN, unlike the real metal; the moments lower that metal by about 40 meV per Y atom) and O₂ molecules.", "Our list of phases has no other structure of this formula, so none was compared.", "The gap in r²SCAN is typically 20 to 30% too narrow, by our tests."], "caution": "Some of these results are doubtful; see the notes after them.", "values": {"formation_energy_eV_per_atom": -2.541, "energy_above_hull_meV_per_atom": 16, "cohesive_energy_eV_per_atom": 5.08, "band_gap_eV": 2.16, "density_g_per_cm3": 4.91, "volume_Å3_per_atom": 15.96, "magnetic_order": "none", "formation_energy_with_spin_orbit_eV_per_atom": -2.535, "band_gap_with_spin_orbit_eV": 2.16, "dimensions_of_bonding": 3, "is_polar": false, "nearest_neighbours_Å": {"Y–O": 2.3, "Tl–O": 2.35, "K–O": 2.73}, "neighbours": {"K1": "6 O at 2.73 Å [KO₆ octahedron, angles 77 to 103°]", "K2": "6 O (4 at 2.77 and 2 at 2.79 Å) [KO₆ octahedron, angles 77 to 103°]", "Tl": "6 O at 2.35 Å [TlO₆ octahedron, angles 83 to 97°]", "Y": "6 O (2 at 2.30 and 4 at 2.31 Å) [YO₆ octahedron, angles 83 to 97°]", "O1": "3 Y at 2.30 Å and 3 K at 2.79 Å", "O2": "2 Y at 2.31 Å, 1 Tl at 2.35 Å and 3 K (1 at 2.73 and 2 at 2.77 Å)"}, "shortest_distances_of_other_pairs_Å": {"K–K": 3.45, "Tl–Y": 3.45, "Y–Y": 3.45, "K–Tl": 3.68, "K–Y": 3.68}, "lowest_mixture_of_other_formulas": [{"formula": "KYO2", "space_group": "R-3m", "share_of_atoms": 0.75, "formation_energy_eV_per_atom": -3.015, "structure_is_from": "the Materials Project"}, {"formula": "KTlO2", "space_group": "R-3m", "share_of_atoms": 0.25, "formation_energy_eV_per_atom": -1.182, "structure_is_from": "the Materials Project"}], "energy_above_that_mixture_meV_per_atom": 16}, "structure": {"cell": {"a": 6.896, "c": 18.605}, "sites": [["K", "3a", 0, 0, 0], ["K", "9e", 0.5, 0, 0], ["Tl", "3b", 0, 0, 0.5], ["Y", "9d", 0.5, 0, 0.5], ["O", "6c", 0, 0, 0.2281], ["O", "18h", 0.1635, 0.8365, 0.1025]], "relaxed_in": "r²SCAN", "before_relaxation": {"source": "a calculated one from the Alexandria database", "space_group": "R-3m", "cell": {"a": 6.973, "c": 18.832}, "sites": [["K", "3a", 0, 0, 0], ["K", "9e", 0.5, 0, 0], ["Tl", "3b", 0, 0, 0.5], ["Y", "9d", 0.5, 0, 0.5], ["O", "6c", 0, 0, 0.2279], ["O", "18h", 0.163, 0.837, 0.1023]]}}, "notes_on_the_results": {"notes": ["Through its 6 O, Tl shares edges with 6 Y. Through its 6 O, Y shares edges with 2 Tl and 4 Y. That count leaves out K.", "No moments survive from a start with parallel spins.", "Whether the band gap is direct is left open, since the calculated cell is nearly 4 copies of a smaller one, whose bands it folds together."]}, "run_times": {"relaxation_and_ground_state": ["The learned potential PET-MAD, first guess at the structure, which DFT may not use (16 atoms): 12 s on 4 vCPUs (Intel Xeon).", "r²SCAN single point, 3 runs (16 atoms): from 7 s (3×3×3 k-mesh) to 21 s (196 k-points) on 4 vCPUs, summing to 36 s.", "r²SCAN relaxation (16 atoms, 50 k-points, 6 steps): 8 s on 4 vCPUs (AMD EPYC).", "r²SCAN single point with band energies, 2 runs (16 atoms, 50 k-points): 9 s (bands at 33 k-points) and 19 s (bands at 8 k-points) on 4 vCPUs.", "r²SCAN+SOC single point with band energies (16 atoms, 3×3×3 k-mesh, bands at 10 k-points): 10 s on 16 vCPUs (Intel Xeon).", "Together these used 8.3 vCPU-minutes."]}}